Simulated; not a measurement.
{"formula": "Ni5RuRh6", "space_group": "Cmmm", "property": "plasma frequency and Fermi velocity", "method": {"name": "r²SCAN", "program": "The DFT code and BoltzTraP2 26.3.1", "known_error": "In our tests on 28 metals, its plasma frequencies missed the measured ones by 13% in the median and were mostly too high, most of all in the magnets Fe and FeSn, at 1.7 and 2.6 times the measured."}, "notes": ["BoltzTraP2 interpolated the bands from 4113 irreducible k-points. The sums over the Fermi surface are at 300 K, without spin–orbit coupling. The plasma frequency is Drude's, unscreened. All electrons are taken to have one mean free path λ, which isn't calculated. Correlations that make electrons heavier are left out.", "These are the figures of the magnetic order that is given, and can change much with that order.", "The remaining notes are on the crystal's structure and ground state.", "r²SCAN can give a metal moments that are too large, or that the real one lacks, and can choose the wrong order."], "structure": {"cell": {"a": 3.724, "b": 11.171, "c": 7.27}, "sites": [["Ni", "2a", 0, 0, 0], ["Ni", "4i", 0, 0.3352, 0], ["Ni", "4j", 0, 0.3328, 0.5], ["Ru", "2d", 0, 0, 0.5], ["Rh", "4l", 0, 0.5, 0.2485], ["Rh", "8n", 0, 0.168, 0.2486]], "relaxed_in": "r²SCAN", "starting_structure": "a calculated one from the Alexandria database"}, "values": {"plasma_frequency_eV": 4.85, "rms_fermi_velocity_1e5_m_per_s": 3.39, "resistivity_times_mean_free_path_1e-16_ohm_m2": 7.72, "lowest_plasma_frequency_eV": 4.54, "highest_plasma_frequency_eV": 5.09, "resistivity_times_mean_free_path_along_best_axis_1e-16_ohm_m2": 7.17, "resistivity_times_mean_free_path_along_worst_axis_1e-16_ohm_m2": 8.22, "spin_polarisation_of_current_percent": -14}, "ground_state": {"method": "r²SCAN", "program": "dft", "energy_above_hull_meV_per_atom": 50, "magnetic_order": "ferromagnetic"}, "notes_on_the_results": {"notes": ["The plasma frequency is 5.09 eV along a, 4.90 along b and 4.54 along c, with a root mean square of 4.85.", "The resistivity times λ is 7.17 × 10⁻¹⁶ Ω m² along a, 7.85 along b and 8.22 along c, with a harmonic mean of 7.72.", "The mean plasma frequency is 3.18 eV for the majority spin and 3.66 eV for the minority spin, which add in squares. In these sums the two spins have 0.35 and 0.64 states per eV and atom, with root-mean-square velocities of 3.74 and 3.19 × 10⁵ m/s. With one relaxation time, the current's spin polarisation is 14%, in favour of the minority spin."]}, "run_times": {"this_property": ["r²SCAN single point with band energies, 26 runs (12 atoms, 800 k-points, spin-polarised): from 31 s (bands at 317 k-points) to 3.0 min (bands at 320 k-points) on 16 vCPUs, summing to 33 min.", "BoltzTraP2, band interpolation and Boltzmann transport, 4 runs (12 atoms): from 5 s (27 bands, 102 irreducible k-points) to 23 s (28 bands, 1,567 irreducible k-points) on 4 vCPUs (AMD EPYC), summing to 42 s.", "BoltzTraP2, band interpolation and Boltzmann transport (12 atoms, 28 bands, 4,113 irreducible k-points): 61 s on 32 vCPUs (AMD EPYC).", "Together these used 9.4 vCPU-hours."]}}